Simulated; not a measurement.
{"formula": "BeCl2", "space_group": "I4_1/acd", "property": "refractive index and optical absorption", "method": {"name": "r²SCAN by independent particles, moved to HSE06's gap, without excitons, local fields, phonons or spin–orbit coupling", "program": "dft", "known_error": "In our tests on 54 crystals with direct gaps over 1.2 eV, it missed the refractive index measured below the gap by 3% on average, while Abbe numbers were about a quarter too high, and absorption near the edge was often only half the measured."}, "notes": ["The onsets rest on HSE06's gap, which is too narrow in such halides, and leave out excitons, which lower a real edge and so take back part of that error. In our tests on five, that gap lay from 1.5 eV under the measured edge of absorption to 0.3 above it.", "The remaining notes are on the crystal's structure and ground state.", "The gap of a halide in r²SCAN is typically 25 to 35% too narrow, by our tests."], "values": {"refractive_index_at_long_wavelengths": 1.66, "electronic_permittivity": 2.77, "refractive_index_at_589_nm": 1.68, "birefringence_at_long_wavelengths": 0.003, "birefringence_at_589_nm": 0.003, "abbe_number": 57, "onset_of_direct_absorption_at_1_per_μm_eV": 8.29, "onset_above_band_gap_eV": 0.47, "onset_of_direct_absorption_at_10_per_μm_eV": 8.58, "direct_absorption_at_589_nm_per_μm": 0, "efficiency_of_an_ideal_solar_cell_0.5_μm_thick_by_direct_absorption_percent": 0.0}, "measured": ["Measured on BeCl2 (phase not stated): refractive index 1.719 (293 K)."], "structure": {"origin_choice": 2, "cell": {"a": 10.841, "c": 18.035}, "sites": [["Be", "32g", 0.0844, 0.125, 0.311], ["Cl", "16d", 0, 0.25, 0.0061], ["Cl", "16e", 0.1809, 0, 0.25], ["Cl", "32g", 0.0394, 0.0356, 0.8755]], "relaxed_in": "r²SCAN", "starting_structure": "a measured one from the Crystallography Open Database"}, "ground_state": {"method": "r²SCAN", "program": "dft", "energy_above_hull_meV_per_atom": 0, "magnetic_order": "none"}, "notes_on_the_results": {"notes": ["Every transition is moved up by 0.77 eV, which makes the least direct gap 7.82 eV, as in HSE06. That is also its band gap.", "The transition across r²SCAN's least direct gap, at Γ, is forbidden or nearly so: its Kane energy 2|p|²/m is under 0.01 eV. The first transition at that point whose mean Kane energy is 1 eV or more lies 0.53 eV higher.", "Direct absorption that is under 1 per μm, but can still matter in a thick piece, begins at the least direct gap of 7.82 eV.", "The polarisations' onsets lie close together: their spread, from where one reaches 1 per μm to where all do, is 0.03 eV.", "Up to 15 eV, the mean ε₂, smoothed by 0.1 eV, has a peak of 6.5 at 10.7 eV."]}, "run_times": {"this_property": ["HSE06 single point with band energies (48 atoms, 9 k-points, bands at 5 k-points): 67 s on 32 vCPUs (AMD EPYC).", "r²SCAN single point with independent-particle optics (48 atoms, 16 k-points, 357 bands, k·p interpolation between the k-points): 3.2 min on 4 vCPUs (AMD EPYC).", "r²SCAN single point with independent-particle optics (48 atoms, 16 k-points, 1 k-point for the optics, 140 empty bands): 25 s on 16 vCPUs (AMD EPYC).", "Together these used 55 vCPU-minutes."]}}